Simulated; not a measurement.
{"formula": "Ti6FeIn2", "space_group": "Amm2", "property": "plasma frequency and Fermi velocity", "method": {"name": "r²SCAN", "program": "The DFT code and BoltzTraP2 26.3.1", "known_error": "In our tests on 28 metals, its plasma frequencies missed the measured ones by 13% in the median and were mostly too high, most of all in the magnets Fe and FeSn, at 1.7 and 2.6 times the measured."}, "notes": ["BoltzTraP2 interpolated the bands from 795 irreducible k-points. The sums over the Fermi surface are at 300 K, without spin–orbit coupling. The plasma frequency is Drude's, unscreened. All electrons are taken to have one mean free path λ, which isn't calculated. Correlations that make electrons heavier are left out.", "These are the figures of the magnetic order that is given, and can change much with that order.", "The remaining notes are on the crystal's structure and ground state.", "r²SCAN puts the magnetic metals Cr, Fe and Co too low in energy beside many of their compounds, so one that has been made can seem unstable, most of all where that element is among its competing phases.", "r²SCAN can give a metal moments that are too large, or that the real one lacks, and can choose the wrong order."], "caution": "The crystal's structure or ground state is in some doubt; see the notes after the results.", "values": {"plasma_frequency_eV": 1.05, "rms_fermi_velocity_1e5_m_per_s": 0.99, "resistivity_times_mean_free_path_1e-16_ohm_m2": 48.2, "lowest_plasma_frequency_eV": 0.87, "highest_plasma_frequency_eV": 1.16, "resistivity_times_mean_free_path_along_best_axis_1e-16_ohm_m2": 40.4, "resistivity_times_mean_free_path_along_worst_axis_1e-16_ohm_m2": 65.9}, "structure": {"cell": {"a": 3.112, "b": 13.496, "c": 7.577}, "sites": [["Ti", "2a", 0, 0, 0], ["Ti", "2b", 0.5, 0, 0.4175], ["Ti", "4d", 0, 0.1868, 0.463], ["Ti", "4e", 0.5, 0.1284, 0.7594], ["Fe", "2a", 0, 0, 0.6702], ["In", "4e", 0.5, 0.1613, 0.1453]], "relaxed_in": "r²SCAN", "starting_structure": "a calculated one from the Alexandria database"}, "ground_state": {"method": "r²SCAN", "program": "dft", "energy_above_hull_meV_per_atom": 65, "magnetic_order": "antiferromagnetic"}, "notes_on_the_results": {"notes": ["The plasma frequency is 1.16 eV along a, 1.09 along c and 0.87 along b, with a root mean square of 1.05. On their own k-mesh, these sums have 0.75 states per eV and atom at the Fermi level.", "The resistivity times λ is 40.4 × 10⁻¹⁶ Ω m² along a, 44.8 along c and 65.9 along b, with a harmonic mean of 48.2.", "The remaining notes are on the crystal's structure and ground state.", "The crystal's relaxation began in space group P-62m with 9 atoms in the primitive cell, and didn't keep that symmetry.", "Against the structure on which the magnetic orders were first compared, the lowest one's relaxation strains the crystal by up to 2.0% and shifts atoms by up to 0.18 Å."]}, "run_times": {"this_property": ["r²SCAN single point with band energies, 8 runs (18 atoms, 512 k-points, spin-polarised): from 2.2 min (bands at 397 k-points) to 4.8 min (bands at 48 k-points) on 16 vCPUs, summing to 26 min.", "BoltzTraP2, band interpolation and Boltzmann transport, 4 runs (18 atoms): from 6 s (22 bands, 48 irreducible k-points) to 14 s (24 bands, 795 irreducible k-points) on 4 vCPUs (AMD EPYC), summing to 35 s.", "Together these used 7.1 vCPU-hours."]}}